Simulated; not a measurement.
{"series": "A free film of rock salt (Fm-3m) MgO with (110) faces, 10 layers of cations thick, in a 2×2 cell, at its crystal's own lattice, with n × (H2O taken up) on each face of the cell", "what_changes": "the number n", "about": "These values are gathered from the members' own records, and the series may have further members that aren't given here. A pair of members is compared in the methods that have both. The methods disagree on it if two put it in opposite orders, each by more than any stated margin, and it's otherwise too close to tell if one is within that margin. Signs are counted likewise. A percentage is null where the mean size is within the margin. Agreement between methods doesn't show that they're right.", "quantities": [{"quantity": "the mean surface energy of its two faces, against free H2O at 0 K, in J/m²", "methods_and_checks": ["Single points, in VASP unless another code is named, on r²SCAN+rVV10 structures that the learned potential PET-MAD searched, at 0 K with static nuclei. One-shot HSE06 is HSE06's energy and levels on r²SCAN+rVV10's orbitals, without self-consistency. r²SCAN+rVV10's adsorption energies of water, with no vibrations, against 10 heats measured on oxides' powders: 39% off on average (our mark is 25%), and 10 are too large in size; the changes between them are 59% off (mark 50%), and 26 of 33 go the right way. This missed our marks. r²SCAN+rVV10's adsorption energies of water and ammonia, with no vibrations, against 6 from thermal desorption off single faces of TiO2 and MgO: 24% off on average (our mark is 25%), and 5 are too large in size; the changes between them are 40% off (mark 50%), and 6 of 6 go the right way. This met our marks. r²SCAN+rVV10's surface energies with water, against 7 measured on powders: 62% off on average (our mark is 25%), and 0 are too large in size; the changes between them are 92% off (mark 50%), and 13 of 17 go the right way. This missed our marks. A search with twice the effort, from another seed, found a lower form, by over 0.02 J/m², in 3 of 34 films with an ending or moved ions that keep their phase. The largest gain was 0.09 J/m², or 8% of their mean surface energy. The records give the forms so found, but a film with no such start may have missed as much."], "members": [{"member": "n = 1", "r²SCAN+rVV10": 1.837, "r²SCAN": 1.684, "PBEsol": 1.588, "LDA": 1.65, "one-shot HSE06": 1.608}, {"member": "n = 3", "r²SCAN+rVV10": 0.301, "r²SCAN": 0.229, "PBEsol": 0.249, "LDA": 0.066, "one-shot HSE06": 0.276}, {"member": "n = 5", "note": "Some of its molecules are on no cation, and its levels depend on how those are turned, so they aren't compared.", "r²SCAN+rVV10": -0.68, "r²SCAN": -0.664, "PBEsol": -0.607, "LDA": -1.038, "one-shot HSE06": -0.481}, {"member": "n = 7", "note": "Some of its molecules are on no cation, and its levels depend on how those are turned, so they aren't compared.", "r²SCAN+rVV10": -1.201, "r²SCAN": -1.1, "PBEsol": -1.115, "LDA": -1.807, "one-shot HSE06": -0.809}], "agreement": {"margin": 0.02, "all methods": {"on_each_member's_sign": {"agree": 4, "disagree": 0}, "on_each_pair's_order": {"agree": 6, "disagree": 0}}, "r²SCAN against r²SCAN+rVV10": {"on_each_member's_sign": {"agree": 4, "disagree": 0}, "on_each_pair's_order": {"agree": 6, "disagree": 0}, "mean_difference": -0.027, "mean_absolute_difference_as_percent_of_the_mean_size": 8.5, "mean_absolute_difference_in_changes_between_members_as_percent_of_their_mean_size": 8.4}, "PBEsol against r²SCAN+rVV10": {"on_each_member's_sign": {"agree": 4, "disagree": 0}, "on_each_pair's_order": {"agree": 6, "disagree": 0}, "mean_difference": -0.0355, "mean_absolute_difference_as_percent_of_the_mean_size": 11.4, "mean_absolute_difference_in_changes_between_members_as_percent_of_their_mean_size": 11.2}, "LDA against r²SCAN+rVV10": {"on_each_member's_sign": {"agree": 4, "disagree": 0}, "on_each_pair's_order": {"agree": 6, "disagree": 0}, "mean_difference": -0.346, "mean_absolute_difference_as_percent_of_the_mean_size": 34.5, "mean_absolute_difference_in_changes_between_members_as_percent_of_their_mean_size": 13.7}, "one-shot HSE06 against r²SCAN+rVV10": {"on_each_member's_sign": {"agree": 4, "disagree": 0}, "on_each_pair's_order": {"agree": 6, "disagree": 0}, "mean_difference": 0.0843, "mean_absolute_difference_as_percent_of_the_mean_size": 21.0, "mean_absolute_difference_in_changes_between_members_as_percent_of_their_mean_size": 20.7}}}, {"quantity": "the film's energy over the compound's usual crystal, against free H2O at 0 K, in meV per cation", "methods_and_checks": ["Single points, in VASP unless another code is named, on r²SCAN+rVV10 structures that the learned potential PET-MAD searched, at 0 K with static nuclei. One-shot HSE06 is HSE06's energy and levels on r²SCAN+rVV10's orbitals, without self-consistency. r²SCAN+rVV10's adsorption energies of water, with no vibrations, against 10 heats measured on oxides' powders: 39% off on average (our mark is 25%), and 10 are too large in size; the changes between them are 59% off (mark 50%), and 26 of 33 go the right way. This missed our marks. r²SCAN+rVV10's adsorption energies of water and ammonia, with no vibrations, against 6 from thermal desorption off single faces of TiO2 and MgO: 24% off on average (our mark is 25%), and 5 are too large in size; the changes between them are 40% off (mark 50%), and 6 of 6 go the right way. This met our marks. r²SCAN+rVV10's surface energies with water, against 7 measured on powders: 62% off on average (our mark is 25%), and 0 are too large in size; the changes between them are 92% off (mark 50%), and 13 of 17 go the right way. This missed our marks. A search with twice the effort, from another seed, found a lower form, by over 0.02 J/m², in 3 of 34 films with an ending or moved ions that keep their phase. The largest gain was 0.09 J/m², or 8% of their mean surface energy. The records give the forms so found, but a film with no such start may have missed as much."], "members": [{"member": "n = 1", "r²SCAN+rVV10": 284.3, "r²SCAN": 260.5, "PBEsol": 245.8, "LDA": 255.3, "one-shot HSE06": 248.8}, {"member": "n = 3", "r²SCAN+rVV10": 46.6, "r²SCAN": 35.5, "PBEsol": 38.6, "LDA": 10.2, "one-shot HSE06": 42.7}, {"member": "n = 5", "note": "Some of its molecules are on no cation, and its levels depend on how those are turned, so they aren't compared.", "r²SCAN+rVV10": -105.3, "r²SCAN": -102.7, "PBEsol": -94.0, "LDA": -160.6, "one-shot HSE06": -74.5}, {"member": "n = 7", "note": "Some of its molecules are on no cation, and its levels depend on how those are turned, so they aren't compared.", "r²SCAN+rVV10": -185.9, "r²SCAN": -170.3, "PBEsol": -172.5, "LDA": -279.6, "one-shot HSE06": -125.1}], "agreement": {"margin": 3.0, "all methods": {"on_each_member's_sign": {"agree": 4, "disagree": 0}, "on_each_pair's_order": {"agree": 6, "disagree": 0}}, "r²SCAN against r²SCAN+rVV10": {"on_each_member's_sign": {"agree": 4, "disagree": 0}, "on_each_pair's_order": {"agree": 6, "disagree": 0}, "mean_difference": -4.18, "mean_absolute_difference_as_percent_of_the_mean_size": 8.5, "mean_absolute_difference_in_changes_between_members_as_percent_of_their_mean_size": 8.4}, "PBEsol against r²SCAN+rVV10": {"on_each_member's_sign": {"agree": 4, "disagree": 0}, "on_each_pair's_order": {"agree": 6, "disagree": 0}, "mean_difference": -5.45, "mean_absolute_difference_as_percent_of_the_mean_size": 11.4, "mean_absolute_difference_in_changes_between_members_as_percent_of_their_mean_size": 11.2}, "LDA against r²SCAN+rVV10": {"on_each_member's_sign": {"agree": 4, "disagree": 0}, "on_each_pair's_order": {"agree": 6, "disagree": 0}, "mean_difference": -53.6, "mean_absolute_difference_as_percent_of_the_mean_size": 34.5, "mean_absolute_difference_in_changes_between_members_as_percent_of_their_mean_size": 13.6}, "one-shot HSE06 against r²SCAN+rVV10": {"on_each_member's_sign": {"agree": 4, "disagree": 0}, "on_each_pair's_order": {"agree": 6, "disagree": 0}, "mean_difference": 13.1, "mean_absolute_difference_as_percent_of_the_mean_size": 21.1, "mean_absolute_difference_in_changes_between_members_as_percent_of_their_mean_size": 20.7}}}, {"quantity": "the film's gap, in eV", "methods_and_checks": ["Single points, in VASP unless another code is named, on r²SCAN+rVV10 structures that the learned potential PET-MAD searched, at 0 K with static nuclei. One-shot HSE06 is HSE06's energy and levels on r²SCAN+rVV10's orbitals, without self-consistency. The crystals' ionisation energies in HSE06, one-shot or self-consistent, against 9 from photoemission on oxides and GaN: 7% off on average (our mark is 10%), and 3 are too large in size; the changes between them are 71% off (mark 50%), and 24 of 27 go the right way. This missed our marks. A search with twice the effort, from another seed, found a lower form, by over 0.02 J/m², in 3 of 34 films with an ending or moved ions that keep their phase. The largest gain was 0.09 J/m², or 8% of their mean surface energy. The records give the forms so found, but a film with no such start may have missed as much. With hydrogen on the faces, the levels depend on which of several nearly tied arrangements is lowest. In 33 of our first 94 watered films with several forms, those within 0.1 eV of each other differed by over 0.5 eV in the vacuum's step, and by up to 1.9 eV, or 30% of an ionisation energy. One-shot gaps are wider than self-consistent ones by 10% in TiO2, 32% in CeO2, and within 5% of them in our other compounds that had both."], "members": [{"member": "n = 1", "r²SCAN+rVV10": 3.1, "one-shot HSE06": 4.06}, {"member": "n = 3", "r²SCAN+rVV10": 4.19, "one-shot HSE06": 5.16}, {"member": "n = 5", "note": "Some of its molecules are on no cation, and its levels depend on how those are turned, so they aren't compared."}, {"member": "n = 7", "note": "Some of its molecules are on no cation, and its levels depend on how those are turned, so they aren't compared."}], "agreement": {"margin": 0.05, "one-shot HSE06 against r²SCAN+rVV10": {"on_each_member's_sign": {"agree": 2, "disagree": 0}, "on_each_pair's_order": {"agree": 1, "disagree": 0}, "mean_difference": 0.965, "mean_absolute_difference_as_percent_of_the_mean_size": 26.5, "mean_absolute_difference_in_changes_between_members_as_percent_of_their_mean_size": 0.9}}}, {"quantity": "the crystal's ionisation energy through the film's faces, as their mean, in eV", "methods_and_checks": ["Single points, in VASP unless another code is named, on r²SCAN+rVV10 structures that the learned potential PET-MAD searched, at 0 K with static nuclei. One-shot HSE06 is HSE06's energy and levels on r²SCAN+rVV10's orbitals, without self-consistency. The crystals' ionisation energies in HSE06, one-shot or self-consistent, against 9 from photoemission on oxides and GaN: 7% off on average (our mark is 10%), and 3 are too large in size; the changes between them are 71% off (mark 50%), and 24 of 27 go the right way. This missed our marks. A search with twice the effort, from another seed, found a lower form, by over 0.02 J/m², in 3 of 34 films with an ending or moved ions that keep their phase. The largest gain was 0.09 J/m², or 8% of their mean surface energy. The records give the forms so found, but a film with no such start may have missed as much. With hydrogen on the faces, the levels depend on which of several nearly tied arrangements is lowest. In 33 of our first 94 watered films with several forms, those within 0.1 eV of each other differed by over 0.5 eV in the vacuum's step, and by up to 1.9 eV, or 30% of an ionisation energy. One-shot gaps are wider than self-consistent ones by 10% in TiO2, 32% in CeO2, and within 5% of them in our other compounds that had both."], "members": [{"member": "n = 1", "r²SCAN+rVV10": 5.83, "one-shot HSE06": 6.61}, {"member": "n = 3", "r²SCAN+rVV10": 5.75, "one-shot HSE06": 6.53}, {"member": "n = 5", "note": "Some of its molecules are on no cation, and its levels depend on how those are turned, so they aren't compared."}, {"member": "n = 7", "note": "Some of its molecules are on no cation, and its levels depend on how those are turned, so they aren't compared."}], "agreement": {"margin": 0.05, "one-shot HSE06 against r²SCAN+rVV10": {"on_each_member's_sign": {"agree": 2, "disagree": 0}, "on_each_pair's_order": {"agree": 1, "disagree": 0}, "mean_difference": 0.78, "mean_absolute_difference_as_percent_of_the_mean_size": 13.5, "mean_absolute_difference_in_changes_between_members_as_percent_of_their_mean_size": 0.0}}}, {"quantity": "the energy of the change from the bare film, against free H2O at 0 K, in eV for each (H2O taken up)", "methods_and_checks": ["Single points, in VASP unless another code is named, on r²SCAN+rVV10 structures that the learned potential PET-MAD searched, at 0 K with static nuclei. One-shot HSE06 is HSE06's energy and levels on r²SCAN+rVV10's orbitals, without self-consistency. r²SCAN+rVV10's adsorption energies of water, with no vibrations, against 10 heats measured on oxides' powders: 39% off on average (our mark is 25%), and 10 are too large in size; the changes between them are 59% off (mark 50%), and 26 of 33 go the right way. This missed our marks. r²SCAN+rVV10's adsorption energies of water and ammonia, with no vibrations, against 6 from thermal desorption off single faces of TiO2 and MgO: 24% off on average (our mark is 25%), and 5 are too large in size; the changes between them are 40% off (mark 50%), and 6 of 6 go the right way. This met our marks. r²SCAN+rVV10's surface energies with water, against 7 measured on powders: 62% off on average (our mark is 25%), and 0 are too large in size; the changes between them are 92% off (mark 50%), and 13 of 17 go the right way. This missed our marks. A search with twice the effort, from another seed, found a lower form, by over 0.02 J/m², in 3 of 34 films with an ending or moved ions that keep their phase. The largest gain was 0.09 J/m², or 8% of their mean surface energy. The records give the forms so found, but a film with no such start may have missed as much."], "members": [{"member": "n = 1", "r²SCAN+rVV10": -2.681, "r²SCAN": -2.584, "PBEsol": -2.402, "LDA": -2.787, "one-shot HSE06": -2.482}, {"member": "n = 3", "r²SCAN+rVV10": -2.478, "r²SCAN": -2.361, "PBEsol": -2.182, "LDA": -2.563, "one-shot HSE06": -2.201}, {"member": "n = 5", "note": "Some of its molecules are on no cation, and its levels depend on how those are turned, so they aren't compared.", "r²SCAN+rVV10": -2.095, "r²SCAN": -1.969, "PBEsol": -1.839, "LDA": -2.221, "one-shot HSE06": -1.79}, {"member": "n = 7", "note": "Some of its molecules are on no cation, and its levels depend on how those are turned, so they aren't compared.", "r²SCAN+rVV10": -1.726, "r²SCAN": -1.6, "PBEsol": -1.538, "LDA": -1.926, "one-shot HSE06": -1.423}], "agreement": {"margin": 0.03, "all methods": {"on_each_member's_sign": {"agree": 4, "disagree": 0}, "on_each_pair's_order": {"agree": 6, "disagree": 0}}, "r²SCAN against r²SCAN+rVV10": {"on_each_member's_sign": {"agree": 4, "disagree": 0}, "on_each_pair's_order": {"agree": 6, "disagree": 0}, "mean_difference": 0.116, "mean_absolute_difference_as_percent_of_the_mean_size": 5.2, "mean_absolute_difference_in_changes_between_members_as_percent_of_their_mean_size": 3.0}, "PBEsol against r²SCAN+rVV10": {"on_each_member's_sign": {"agree": 4, "disagree": 0}, "on_each_pair's_order": {"agree": 6, "disagree": 0}, "mean_difference": 0.255, "mean_absolute_difference_as_percent_of_the_mean_size": 11.3, "mean_absolute_difference_in_changes_between_members_as_percent_of_their_mean_size": 10.7}, "LDA against r²SCAN+rVV10": {"on_each_member's_sign": {"agree": 4, "disagree": 0}, "on_each_pair's_order": {"agree": 6, "disagree": 0}, "mean_difference": -0.129, "mean_absolute_difference_as_percent_of_the_mean_size": 5.8, "mean_absolute_difference_in_changes_between_members_as_percent_of_their_mean_size": 11.2}, "one-shot HSE06 against r²SCAN+rVV10": {"on_each_member's_sign": {"agree": 4, "disagree": 0}, "on_each_pair's_order": {"agree": 6, "disagree": 0}, "mean_difference": 0.271, "mean_absolute_difference_as_percent_of_the_mean_size": 12.1, "mean_absolute_difference_in_changes_between_members_as_percent_of_their_mean_size": 10.6}}}, {"quantity": "the mean surface stress, in N/m", "methods_and_checks": ["Single points, in VASP unless another code is named, on r²SCAN+rVV10 structures that the learned potential PET-MAD searched, at 0 K with static nuclei. One-shot HSE06 is HSE06's energy and levels on r²SCAN+rVV10's orbitals, without self-consistency. It hasn't been checked against measurements. A search with twice the effort, from another seed, found a lower form, by over 0.02 J/m², in 3 of 34 films with an ending or moved ions that keep their phase. The largest gain was 0.09 J/m², or 8% of their mean surface energy. The records give the forms so found, but a film with no such start may have missed as much."], "members": [{"member": "n = 1", "r²SCAN+rVV10": -0.48}, {"member": "n = 3", "r²SCAN+rVV10": -1.88}, {"member": "n = 5", "note": "Some of its molecules are on no cation, and its levels depend on how those are turned, so they aren't compared.", "r²SCAN+rVV10": -2.34}, {"member": "n = 7", "note": "Some of its molecules are on no cation, and its levels depend on how those are turned, so they aren't compared.", "r²SCAN+rVV10": -2.8}]}]}